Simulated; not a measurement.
{"formula": "Ca3Co4P4", "space_group": "I-43m", "property": "optical response and colour of a metal", "method": {"name": "r²SCAN", "program": "dft", "known_error": "In our tests on 21 metals, its reflectance near 633 nm missed the measured one by 4 percentage points in the median, but by 19 to 28 in copper, TiN and AuAl₂, and in an earlier test by 38 in VN."}, "notes": ["The spectrum is that of independent particles, without local fields or spin–orbit coupling. The free electrons' damping isn't calculated, but taken as 0.1 eV. The transitions between bands are smeared by 0.1 eV, and their lifetimes, which would smooth peaks and dips, are left out.", "A reflectance is a flat surface's at normal incidence, and the colour is that of its mirror reflection in daylight. They and ε are means over polarisations. The film is free-standing and has that mean ε, and the sunlight is AM1.5G. The sphere is far smaller than the wavelength, and a value for a range is a mean over photon energy.", "These are the figures of the magnetic order that is given, and can change much with that order. The plasma energy and colour can be far off if the moments are false.", "The lowest plasmon is taken as the first energy at which ε₁ rises through zero with an ε₂ under 2, or under 5 if that zero is sharp. The strongest peak of energy loss can lie far higher. Over 8 eV ε₁ often grazes zero, so the plasmon can be many eV wide, and another zero could have counted. Its energy hasn't been tested against measurement.", "The remaining notes are on the crystal's structure and ground state.", "r²SCAN puts the magnetic metals Cr, Fe and Co too low in energy beside many of their compounds, so one that has been made can seem unstable, most of all where that element is among its competing phases.", "r²SCAN can give a metal moments that are too large, or that the real one lacks, and can choose the wrong order."], "caution": "The crystal's structure or ground state is in some doubt; see the notes after the results.", "values": {"unscreened_plasma_energy_of_free_electrons_eV": 2.28, "lowest_plasmon_eV": 17.92, "interband_onset_eV": null, "reflectance_percent": {"450 nm": 48, "550 nm": 47, "633 nm": 47, "650 nm": 47}, "permittivity_at_633_nm": {"ε1": 3.0, "ε2": 16}, "interband_ε2": {"0.5 eV": 14, "0.75 eV": 22, "1 eV": 28, "1.25 eV": 27, "1.5 eV": 29, "2 eV": 17, "3 eV": 9.0, "5 eV": 7.2}, "colour_CIELAB": {"L*": 75, "a*": 1, "b*": 0, "C*": 1}, "sunlight_absorbed_by_an_opaque_piece_percent": 49, "daylight_through_a_10_nm_film_percent": 29, "absorption_of_a_small_sphere_in_water_um2_per_um3": {"400 to 700 nm": 19, "700 to 1350 nm": 4.6}, "mean_interband_ε2_from_800_to_2500_nm": 26}, "structure": {"cell": {"a": 6.967}, "sites": [["Ca", "6b", 0, 0.5, 0.5], ["Co", "8c", 0.1343, 0.1343, 0.1343], ["P", "8c", 0.315, 0.315, 0.315]], "relaxed_in": "r²SCAN", "starting_structure": "a calculated one from the Alexandria database"}, "ground_state": {"method": "r²SCAN", "program": "dft", "energy_above_hull_meV_per_atom": 42, "magnetic_order": "ferromagnetic", "kind_of_order_is_decided_in_this_method": false}, "notes_on_the_results": {"notes": ["The mean ε₁ first rises through zero at 0.37 eV, but with an ε₂ of 22 that is too damped to count as a plasmon. The lowest zero that is sharp, or has little loss, is the plasmon at 17.92 eV.", "Up to 8 eV, the mean ε₂ of the transitions between bands has a local peak of 32 at 1.1 eV. It is already over 1 at 0.3 eV, the lowest energy that is looked at, so no onset is given. A clear window, in which it stays under 1 just above the plasmon, is looked for only where the plasmon lies under 5 eV.", "Between 0.5 and 5 eV, a small sphere of it in water absorbs with its most prominent peak at 3.44 eV, where its cross-section for each volume is 40 μm² per μm³ and ε is 0.52 + 6.8i. By 5 eV that cross-section has risen further, to 53. The sphere's plasmon needs ε₁ near −3.5 and a small ε₂.", "The remaining notes are on the crystal's structure and ground state.", "The magnetic order is undecided, since the lowest states are too close to rank with confidence."]}, "run_times": {"this_property": ["r²SCAN single point with independent-particle optics (11 atoms, 8×8×8 k-mesh, 87 empty bands, k·p interpolation between the k-points, spin-polarised): 29 min on 4 vCPUs (AMD EPYC)."]}}